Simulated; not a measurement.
{"formula": "ScV3O9", "space_group": "C2/c", "property": "phonon spectrum", "method": {"name": "harmonic phonons by finite displacements in r²SCAN", "program": "The DFT code for the forces and phonopy 4.13 for the dynamical matrices, with our own scripts for the force constants, their interpolation and the sums", "known_error": "In our tests of r²SCAN on insulators without moments, the highest optical frequency at Γ, without any longitudinal shift, was typically 1.3% from the measured one (91 crystals) and the entropy at 298 K 1.2% (62), with nine in ten within about 6 and 4%, but one soft polar mode was 30% too low. Those tests had phonopy's usual interpolation, and not this one, which hasn't been tested against measurement. It's least sure for the softest sound waves, which it can make too stiff or too soft, and so for the displacements, above all in layers, chains or molecules."}, "notes": ["The force constants are from frozen waves at 6 distinct wavevectors, on a superlattice that is at least 14 Å across. One further wave was calculated apart, and the interpolation doesn't use it.", "The LO–TO splitting is from Born charges and ε∞ found by perturbation theory with r²SCAN.", "The optical frequencies at Γ are without the shift of the longitudinal modes.", "The sums over the modes are given whether or not the crystal survives to each temperature, and leave out anharmonicity and thermal expansion.", "An instability between the calculated wavevectors could be missed, as could a weak one to a uniform strain.", "The Debye temperature is that of a Debye spectrum with the same mean frequency, and can lie far from the usual one, which rests on the sound waves.", "Wavevectors q are in the reciprocal axes of the conventional cell.", "The remaining notes are on the crystal's structure and ground state.", "In our tests on thirteen oxides of pentavalent V, the gap in r²SCAN was from 13% narrower than the measured one to 30% wider, and more often wider."], "caution": "Some of these results are doubtful; see the notes after them.", "structure": {"cell": {"a": 14.39, "b": 7.134, "c": 10.293, "beta": 125.99}, "sites": [["Sc", "4c", 0.25, 0.25, 0], ["V", "4e", 0, 0.4683, 0.25], ["V", "8f", 0.1172, 0.1023, 0.1774], ["O", "4a", 0, 0, 0], ["O", "8f", 0.0698, 0.3236, 0.1935], ["O", "8f", 0.0976, 0.3986, 0.9019], ["O", "8f", 0.1575, 0.0309, 0.8341], ["O", "8f", 0.2251, 0.1281, 0.1627]], "relaxed_in": "r²SCAN", "starting_structure": "a calculated one from the Alexandria database"}, "values": {"has_imaginary_modes": null, "highest_frequency_cm-1": 1045, "optical_frequencies_at_gamma_cm-1": [34, 64, 65, 68, 72, 86, 95, 111, 121, 130, 130, 138, 148, 153, 161, 183, 184, 186, 186, 212, 213, 217, 236, 240, 244, 248, 249, 262, 264, 264, 265, 278, 283, 287, 301, 306, 310, 320, 326, 326, 329, 338, 346, 355, 361, 362, 365, 372, 396, 398, 411, 476, 481, 493, 520, 548, 570, 683, 759, 778, 815, 825, 840, 876, 876, 879, 888, 890, 982, 986, 987, 998, 1007, 1011, 1037], "highest_longitudinal_frequency_at_gamma_cm-1": 1045, "frequencies_at_zone_boundary_cm-1": {"q = (1/2, 1/2, 1/2)": [17, 48, 50, 56, 64, 66, 68, 78, 86, 94, 103, 112, 124, 129, 144, 151, 156, 162, 168, 192, 199, 200, 207, 215, 216, 220, 229, 238, 246, 253, 254, 264, 264, 272, 276, 279, 289, 310, 311, 318, 322, 324, 336, 338, 340, 351, 357, 362, 369, 374, 380, 383, 397, 410, 476, 485, 507, 511, 561, 563, 710, 725, 811, 822, 841, 844, 876, 879, 885, 892, 984, 987, 992, 993, 1002, 1006, 1026, 1032], "q = (1/2, 1/2, 0)": [27, 34, 50, 57, 58, 63, 75, 84, 91, 99, 114, 117, 120, 126, 128, 145, 153, 162, 179, 192, 200, 201, 209, 210, 222, 229, 234, 235, 244, 250, 255, 259, 261, 273, 275, 291, 294, 303, 311, 316, 317, 327, 330, 340, 343, 344, 359, 361, 366, 377, 378, 391, 395, 411, 478, 484, 496, 520, 556, 566, 683, 769, 771, 835, 850, 854, 875, 880, 883, 885, 979, 988, 994, 994, 1001, 1008, 1029, 1030], "q = (1, 0, 0)": [28, 48, 63, 65, 70, 74, 77, 82, 90, 100, 100, 102, 125, 134, 144, 149, 154, 165, 171, 180, 195, 199, 204, 210, 216, 223, 229, 240, 243, 252, 252, 259, 262, 265, 291, 291, 299, 308, 311, 313, 320, 320, 335, 337, 343, 345, 346, 364, 364, 377, 392, 404, 409, 413, 479, 480, 498, 526, 548, 565, 684, 771, 787, 824, 828, 855, 870, 881, 885, 890, 983, 989, 990, 999, 999, 1000, 1034, 1043], "q = (1, 0, 1/2)": [39, 39, 61, 61, 69, 69, 82, 82, 102, 102, 116, 116, 126, 126, 130, 130, 143, 143, 192, 192, 200, 200, 203, 203, 223, 223, 229, 229, 248, 248, 256, 256, 272, 272, 287, 287, 296, 296, 309, 309, 327, 327, 335, 335, 341, 341, 359, 359, 369, 369, 396, 396, 408, 408, 477, 477, 511, 511, 559, 559, 726, 726, 808, 808, 851, 851, 877, 877, 882, 882, 984, 984, 996, 996, 1001, 1001, 1033, 1033], "q = (0, 0, 1/2)": [40, 40, 45, 45, 62, 62, 63, 63, 97, 97, 109, 109, 129, 129, 138, 138, 158, 158, 184, 184, 209, 209, 214, 214, 221, 221, 233, 233, 251, 251, 252, 252, 270, 270, 283, 283, 310, 310, 314, 314, 323, 323, 331, 331, 341, 341, 359, 359, 366, 366, 393, 393, 408, 408, 476, 476, 506, 506, 561, 561, 735, 735, 809, 809, 836, 836, 881, 881, 884, 884, 984, 984, 989, 989, 1009, 1009, 1038, 1038]}, "dispersion_cm-1": {"(ζ, 0, 0)": {"ζ = 0": [0, 0, 0, 34, 64, 65, 68, 72, 86, 96, 111, 121, 130, 131, 138, 148, 153, 161, 183, 184, 186, 186, 213, 216, 217, 236, 240, 244, 248, 249, 262, 264, 264, 265, 278, 287, 301, 306, 310, 320, 322, 326, 326, 329, 338, 347, 355, 361, 365, 372, 396, 398, 410, 411, 476, 481, 493, 520, 556, 570, 683, 759, 778, 815, 840, 870, 876, 876, 879, 888, 982, 985, 986, 987, 1007, 1011, 1037, 1043], "ζ = 1/2*": [36, 41, 47, 47, 55, 71, 77, 78, 94, 99, 112, 119, 124, 127, 130, 131, 154, 165, 180, 187, 195, 196, 201, 214, 228, 229, 236, 237, 243, 248, 254, 257, 263, 271, 283, 290, 306, 307, 309, 316, 320, 324, 332, 339, 340, 342, 355, 359, 360, 375, 396, 403, 408, 411, 477, 480, 495, 522, 553, 567, 684, 767, 779, 821, 834, 864, 874, 881, 882, 887, 984, 984, 988, 990, 1005, 1007, 1035, 1043], "ζ = 1": [28, 48, 63, 65, 70, 74, 77, 82, 90, 100, 100, 102, 125, 134, 144, 149, 154, 165, 171, 180, 195, 199, 204, 210, 216, 223, 229, 240, 243, 252, 252, 259, 262, 265, 291, 291, 299, 308, 311, 313, 320, 320, 335, 337, 343, 345, 346, 364, 364, 377, 392, 404, 409, 413, 479, 480, 498, 526, 548, 565, 684, 771, 787, 824, 828, 855, 870, 881, 885, 890, 983, 989, 990, 999, 999, 1000, 1034, 1043]}, "(0, ζ, 0)": {"ζ = 0": [0, 0, 0, 34, 64, 65, 68, 72, 87, 95, 111, 121, 130, 130, 139, 148, 153, 161, 184, 184, 186, 186, 212, 214, 217, 236, 241, 244, 248, 262, 264, 264, 265, 278, 279, 283, 287, 301, 306, 310, 324, 326, 326, 329, 346, 349, 355, 361, 362, 372, 385, 398, 402, 411, 476, 481, 512, 520, 548, 570, 683, 759, 815, 819, 825, 875, 875, 876, 879, 890, 982, 984, 986, 998, 1007, 1011, 1025, 1037], "ζ = 1/2*": [18, 39, 47, 53, 58, 67, 79, 86, 86, 93, 100, 111, 123, 135, 141, 145, 162, 166, 166, 190, 191, 200, 202, 220, 227, 233, 236, 237, 240, 243, 246, 259, 265, 279, 280, 285, 290, 309, 314, 315, 317, 330, 331, 334, 336, 354, 358, 361, 364, 376, 382, 386, 402, 408, 477, 483, 499, 520, 556, 563, 684, 770, 774, 836, 841, 856, 874, 877, 883, 890, 980, 987, 992, 995, 1003, 1007, 1029, 1030], "ζ = 1": [28, 48, 63, 65, 70, 74, 77, 82, 90, 100, 100, 102, 125, 134, 144, 149, 154, 165, 171, 180, 195, 199, 204, 210, 216, 223, 229, 240, 243, 252, 252, 259, 262, 265, 291, 291, 299, 308, 311, 313, 320, 320, 335, 337, 343, 345, 346, 364, 364, 377, 392, 404, 409, 413, 479, 480, 498, 526, 548, 565, 684, 771, 787, 824, 828, 855, 870, 881, 885, 890, 983, 989, 990, 999, 999, 1000, 1034, 1043]}, "(0, 0, ζ)": {"ζ = 0": [0, 0, 0, 34, 64, 65, 68, 72, 86, 95, 111, 122, 130, 133, 138, 148, 153, 161, 183, 184, 186, 187, 213, 216, 217, 236, 240, 248, 249, 252, 262, 264, 264, 271, 278, 287, 301, 306, 309, 312, 320, 326, 326, 337, 338, 348, 355, 361, 365, 366, 372, 396, 411, 415, 476, 481, 493, 520, 548, 570, 725, 759, 778, 815, 840, 842, 876, 879, 888, 888, 982, 986, 987, 990, 1007, 1011, 1037, 1039], "ζ = 1/4*": [22, 31, 40, 45, 47, 69, 72, 74, 83, 89, 112, 114, 129, 134, 139, 143, 155, 163, 184, 184, 195, 198, 207, 214, 220, 231, 239, 242, 246, 253, 257, 260, 267, 271, 277, 289, 301, 311, 312, 312, 319, 326, 328, 338, 339, 343, 356, 357, 366, 366, 382, 397, 408, 413, 476, 479, 497, 515, 552, 567, 728, 748, 792, 815, 839, 839, 877, 880, 886, 887, 982, 986, 988, 990, 1008, 1010, 1037, 1039], "ζ = 1/2": [40, 40, 45, 45, 62, 62, 63, 63, 97, 97, 109, 109, 129, 129, 138, 138, 158, 158, 184, 184, 209, 209, 214, 214, 221, 221, 233, 233, 251, 251, 252, 252, 270, 270, 283, 283, 310, 310, 314, 314, 323, 323, 331, 331, 341, 341, 359, 359, 366, 366, 393, 393, 408, 408, 476, 476, 506, 506, 561, 561, 735, 735, 809, 809, 836, 836, 881, 881, 884, 884, 984, 984, 989, 989, 1009, 1009, 1038, 1038]}}, "density_of_states": {"bin_width_cm-1": 100, "percent_of_modes": [13, 15, 20, 19, 5, 5, 1, 3, 9, 5, 5]}, "mean_frequency_cm-1": 405, "mean_frequency_by_element_cm-1": {"Sc": 254, "V": 416, "O": 418}, "debye_temperature_of_the_mean_frequency_K": 777, "widest_gap_cm-1": 113, "branch_groups": [{"branches": 54, "range_cm-1": [0, 423], "kinetic_energy_percent": {"O": 70, "V": 19, "Sc": 11}}, {"branches": 2, "range_cm-1": [475, 485], "kinetic_energy_percent": {"V": 54, "O": 42}}, {"branches": 2, "range_cm-1": [493, 526], "kinetic_energy_percent": {"V": 65, "O": 34}}, {"branches": 2, "range_cm-1": [548, 570], "kinetic_energy_percent": {"V": 72, "O": 28}}, {"branches": 10, "range_cm-1": [683, 892], "kinetic_energy_percent": {"O": 70, "V": 30}}, {"branches": 6, "range_cm-1": [979, 1012], "kinetic_energy_percent": {"O": 90}}, {"branches": 2, "range_cm-1": [1020, 1045], "kinetic_energy_percent": {"O": 75, "V": 25}}], "zero_point_energy_meV_per_atom": 75.4, "vibrational_free_energy_meV_per_atom": {"50 K": 75, "100 K": 73, "200 K": 62, "298 K": 44, "600 K": -45, "1000 K": -217}, "vibrational_entropy_J_per_K_mol_atoms": {"50 K": 2.3, "100 K": 6.3, "200 K": 14.3, "298 K": 20.8, "600 K": 35.1, "1000 K": 47.0}, "isochoric_heat_capacity_J_per_K_mol_atoms": {"50 K": 3.7, "100 K": 8.4, "200 K": 14.6, "298 K": 18.0, "600 K": 22.4, "1000 K": 23.9}, "isochoric_specific_heat_at_298_K_J_per_g_K": 0.685, "mean_on_site_force_constant_N_per_m": {"Sc": 214, "V": 787, "O": 258}, "rms_displacement_along_one_axis_at_298_K_Å": null, "rms_displacement_along_one_axis_at_0_K_Å": null, "rms_displacement_by_axis_at_298_K_Å": null}, "ground_state": {"method": "r²SCAN", "program": "dft", "energy_above_hull_meV_per_atom": 0, "magnetic_order": "none"}, "notes_on_the_results": {"notes": ["For the interpolation, each force constant, apart from the dipoles' part, which is summed by Ewald's method, is shared among its pair's periodic images, with weights that fall as the seventh power of their distance, and the shares are then adjusted to meet Born and Huang's conditions of rotational invariance and zero stress. That leaves the modes at the superlattice's own wavevectors as they were calculated.", "Calculated apart, the lowest mode is 10 cm⁻¹ at q = (0, 2/3, 0), where the interpolation gives 12.", "The zone's boundary is listed only where a wave doubles the cell. The softest mode there has 63% of its kinetic energy on O, 23% on V and 14% on Sc. O moves furthest.", "A mode at Γ or on the zone's boundary is too soft, beside the calculation's noise, to be sure of its frequency or that it's real, so the displacements are unsettled and may be far off, and the sums at 50 to 200 K are less sure than the rest.", "The dispersion's lines are in the reciprocal axes of the conventional cell, and run from Γ up to the wave that doubles the primitive cell. A point with * is interpolated, which is least sure for the lowest branches, and can make a real mode imaginary, or an imaginary one real. At ζ = 0 the longitudinal modes have their shift for that direction."]}, "run_times": {"this_property": ["r²SCAN single point, 233 runs: from 15 s (26 atoms, 48 k-points) to 1.9 min (78 atoms, 16 k-points) on 16 vCPUs (AMD EPYC), summing to 2.9 h.", "r²SCAN DFPT permittivity and Born charges with their ground state (26 atoms, 24 k-points, further k-points of its own for the field's response): 21 s on 16 vCPUs (AMD EPYC).", "phonopy, phonon spectrum and thermal properties from given force constants (26 atoms): 14 s on 4 vCPUs (AMD EPYC).", "phonopy, phonon spectrum and thermal properties from given force constants (26 atoms): 1.7 min on 1 vCPU (Intel Xeon).", "phonopy, phonon density of states from given force constants (26 atoms): 36 s on 1 vCPU (Intel Xeon).", "phonopy, phonon dispersion from given force constants (26 atoms): 1 s on 1 vCPU (Intel Xeon).", "Together these used 47 vCPU-hours."]}}